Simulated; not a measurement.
{"material": "amorphous Hf₅₄Ti₂₄Zr₂₂ oxide", "family": "amorphous high-κ oxides", "design": {"base": "Hf", "second": "Ti", "second_percent": 24, "third": "Zr", "third_percent": 22, "fourth": null, "fourth_percent": 0, "nitrogen": 0}, "nominal_atomic_percent": {"Hf": 18.0, "O": 66.67, "Ti": 8.0, "Zr": 7.33}, "method": "The learned potential PET-MAD-S 1.6 cooled 6 melts of about 100 atoms (starting temperature 4200 to 4500 K) at 91 to 99 K/ps, with its pressure corrected to DFT's, to 45% of their starting temperature, and then to 300 K in a few ps. r²SCAN+rVV10 then relaxed each glass's atoms and volume at 0 K. Springs kept the hot anions from pairing. So fast a quench leaves more disorder than a real glass has, and the composition may really crystallise or unmix. VASP then calculated the cells in r²SCAN+rVV10 at one k-point, without spin. A cell counts as relaxed if no force is over 0.15 eV/Å. A learned potential proposes how the ions follow a strain or a field, and directions in which it slides are pinned. That can leave one cell's modulus a fifth too high. The moduli are Voigt's averages, an upper bound. Neighbours are counted within 1.32 times the cation's usual distance to its three nearest anions, and their means are over the cations. The mean bond length averages each kind of bond's median. The formation energy is from the elements' crystals and molecules, whose runs had their own cutoff and k-meshes, with no correction. The electrons' responses are plain r²SCAN's. The spectrum is of independent electrons on a finer mesh, with the empty bands raised by HSE06's shift. Tauc's line is fitted where α is 30,000 to 200,000 per cm, and no gap is given where it ends well below the cells' lowest transitions. The index is at 633 nm, from ε∞ in a finite field, with that spectrum's dispersion.", "check_against_measurements": {"summary": "Against measurements on dense films and bulk glasses of oxides and oxynitrides, this method's mean error, and its root-mean-square error in a change, were: density 1% low and 5% (45 cases); Young's modulus 18% low and 21% (29 cases); index 1% high and 3% (34 cases); dielectric constant κ 3% low and 37% (76 cases); Tauc gap 13% low and 23% (31 cases, and 1 with no value). Over amorphous materials of all sorts, they were 1% high and 2% for 50 bond lengths, and 1% high and 13% for 53 coordination numbers. No formation energy or thermal conductivity was compared.", "properties": {"density": {"bar": "met", "least_change_taken_as_resolved": "12%"}, "Young's modulus": {"bar": "missed, with an error in a change of 21% (23% among films), against a bar of 11% and 64% for predicting no change", "least_change_taken_as_resolved": "26%"}, "refractive index": {"bar": "missed, with an error in a change of 4.1% among films, against a bar of 3.5% and 19% for predicting no change", "least_change_taken_as_resolved": "7%"}, "dielectric constant κ": {"bar": "missed, with an error in a change of 37% (45% among films), against a bar of 15% and 90% for predicting no change", "least_change_taken_as_resolved": "57%"}, "Tauc gap": {"bar": "missed, with an error in a change of 23%, against a bar of 9% and 39% for predicting no change", "least_change_taken_as_resolved": "26%"}, "mean bond length": {"bar": "missed, with an error in a change of 2.7% among films, against a bar of 2% and 22% for predicting no change", "least_change_taken_as_resolved": "4%"}, "mean coordination number": {"bar": "missed, with an error in a change of 13% (15% among films), against a bar of 10% and 69% for predicting no change", "least_change_taken_as_resolved": "17%"}}}, "density_g_per_cm3": {"mean": 7.438, "standard_error": 0.095, "cells": 6}, "youngs_modulus_gpa": {"mean": 148.836, "standard_error": 9.391, "cells": 5}, "refractive_index": {"mean": 2.194, "standard_error": 0.023, "cells": 4}, "static_dielectric_constant": {"mean": 22.78, "standard_error": 1.514, "cells": 4}, "tauc_gap_ev": {"mean": 4.357, "standard_error": 0.082, "cells": 4}, "mean_coordination": {"mean": 6.42, "standard_error": 0.068, "cells": 6}, "mean_bond_length_angstrom": {"mean": 2.086, "standard_error": 0.004, "cells": 6}, "formation_energy_ev_per_atom": {"mean": -3.615, "standard_error": 0.004, "cells": 6}, "reuss_lower_bound_on_youngs_modulus_gpa": 133.722, "neighbours": {"Hf": {"O": {"number": 6.657, "median_distance_angstrom": 2.118}}, "O": {"Hf": {"number": 1.798, "median_distance_angstrom": 2.118}, "Ti": {"number": 0.685, "median_distance_angstrom": 1.942}, "Zr": {"number": 0.728, "median_distance_angstrom": 2.145}}, "Ti": {"O": {"number": 5.708, "median_distance_angstrom": 1.942}}, "Zr": {"O": {"number": 6.614, "median_distance_angstrom": 2.145}}}, "spectrum": {"note": "Near and below the gap it includes the defect states that so fast a quench leaves.", "photon_energy_ev": [3.4, 3.9, 4.4, 4.9, 5.4, 5.9, 6.4, 6.9, 7.4], "epsilon_2": [0.0, 0.0, 0.023, 0.504, 1.587, 2.53, 3.097, 3.743, 4.606]}, "notes_on_the_results": {"remarks": ["Cell 6 gave no elastic constants. They came out unstable, which this method's noise can cause.", "HSE06's highest filled and lowest empty levels at Γ, which may be a defect's, lie 4.66, 4.40, 4.27, 4.19 eV apart in the cells. It puts the six levels on each side of the gap 1.24 eV further apart, on average, than r²SCAN does.", "Tauc's line is fitted to the cells' mean r²SCAN spectrum of independent electrons, raised by that much, where α is 30,000 to 200,000 cm⁻¹. α first reaches 10,000 cm⁻¹ at 4.60 eV and 100,000 cm⁻¹ at 5.20 eV.", "The cells' own indices are 2.133, 2.197, 2.242, 2.203, and those cells' mean density is 7.402 g/cm³."]}, "run_times": ["melt and quench on the learned potential PET-MAD-S 1.6 (with VASP's single points, to correct its pressure), 6 runs (99 to 102 atoms): 8,014 to 10,184 s each on 4 vCPUs (AMD EPYC).", "r²SCAN+rVV10 relaxation in VASP, 6 runs (99 to 102 atoms): 538 to 1,526 s each on 16 vCPUs (AMD EPYC, Intel Xeon).", "r²SCAN response to a field in VASP, 4 runs (99 to 102 atoms): 1,146 to 3,592 s each on 16 vCPUs (AMD EPYC, Intel Xeon).", "r²SCAN+rVV10 force constants in VASP, 4 runs (99 to 102 atoms): 641 to 1,491 s each on 16 vCPUs (AMD EPYC, Intel Xeon).", "r²SCAN+rVV10 elastic constants in VASP, 5 runs (99 to 102 atoms): 1,304 to 2,618 s each on 16 vCPUs (AMD EPYC, Intel Xeon).", "HSE06 levels in VASP, 4 runs (99 to 102 atoms): 174 to 319 s each on 16 vCPUs (AMD EPYC, Intel Xeon).", "r²SCAN optical spectrum in VASP, 4 runs (99 to 102 atoms): 544 to 1,036 s each on 16 vCPUs (AMD EPYC, Intel Xeon).", "r²SCAN+rVV10 elastic constants in VASP, with no result: 1,615 s on 16 vCPUs (AMD EPYC)."]}